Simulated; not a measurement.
{"formula": "PdPtAuZn", "space_group": "P4mm", "property": "plasma frequency and Fermi velocity", "method": {"name": "r²SCAN", "program": "The DFT code and BoltzTraP2 26.3.1", "known_error": "In our tests on 28 metals, its plasma frequencies missed the measured ones by 13% in the median and were mostly too high, most of all in the magnets Fe and FeSn, at 1.7 and 2.6 times the measured."}, "notes": ["BoltzTraP2 interpolated the bands from 315 irreducible k-points. The sums over the Fermi surface are at 300 K, without spin–orbit coupling. The plasma frequency is Drude's, unscreened. All electrons are taken to have one mean free path λ, which isn't calculated. Correlations that make electrons heavier are left out."], "values": {"plasma_frequency_eV": 6.91, "rms_fermi_velocity_1e5_m_per_s": 9.52, "resistivity_times_mean_free_path_1e-16_ohm_m2": 10.2, "lowest_plasma_frequency_eV": 6.82, "highest_plasma_frequency_eV": 6.96, "resistivity_times_mean_free_path_along_best_axis_1e-16_ohm_m2": 9.9, "resistivity_times_mean_free_path_along_worst_axis_1e-16_ohm_m2": 10.9}, "structure": {"cell": {"a": 2.906, "c": 7.169}, "sites": [["Pd", "1a", 0, 0, 0], ["Pt", "1a", 0, 0, 0.4456], ["Au", "1b", 0.5, 0.5, 0.7263], ["Zn", "1b", 0.5, 0.5, 0.2223]], "relaxed_in": "r²SCAN", "starting_structure": "a calculated one from the Alexandria database"}, "ground_state": {"method": "r²SCAN", "program": "dft", "energy_above_hull_meV_per_atom": 25, "magnetic_order": "none"}, "notes_on_the_results": {"notes": ["The plasma frequency is 6.96 eV in the ab plane and 6.82 along c, with a root mean square of 6.91. On their own k-mesh, these sums have 0.31 states per eV and atom at the Fermi level.", "The resistivity times λ is 9.90 × 10⁻¹⁶ Ω m² in the ab plane and 10.9 along c, with a harmonic mean of 10.2."]}, "run_times": {"this_property": ["r²SCAN single point with band energies, 3 runs (4 atoms, 726 k-points): from 17 s (bands at 126 k-points) to 24 s (bands at 315 k-points) on 4 vCPUs (AMD EPYC), summing to 60 s.", "BoltzTraP2, band interpolation and Boltzmann transport, 2 runs (4 atoms, 5 bands): 11 s (315 irreducible k-points) and 12 s (126 irreducible k-points) on 4 vCPUs (Intel Xeon).", "Together these used 5.5 vCPU-minutes."]}}